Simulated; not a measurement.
{"material": "amorphous SiO₂/largely crystalline HfO₂ with an oxide layer of 75% W and 25% Na", "family": "dipole layers between amorphous silica and largely crystalline hafnia", "design": {"dopant": "W", "codopant": "Na", "share": 25}, "added_cations_1e14_per_cm2": {"Na": 1.81, "W": 5.44}, "method": "Learned potentials made this structure. NEP89 quenched the two films, and PET-MAD relaxed them, and then, with every mass set to 25 u, melted the middle of the stack at 5000 K, held it at 3200 K for 4.5 ps, cooled it to 1400 K in 9 ps and then to 100 K, and relaxed it. r²SCAN at 500 eV (PAW, Γ point, dipole correction) then relaxed it for up to 12 steps, towards 0.12 eV/Å. Atoms tagged 0 stayed where the potentials put them, and those tagged 2 moved as one body. The undoped stacks' and crystalline oxides' values were calculated beforehand in the DFT code, with the same PAW files. A threshold shift is the vacuum step of a blank, which is the same stack with a layer of HfO₂, less this stack's.", "check_against_measurements": "This method missed its check: for six elements, differences between mean shifts were 0.32 V off, where 0.25 was allowed and predicting no change gives 0.44. That supports a large change's direction, and not its size. The other quantities are unchecked. No measured shift was compared for Na. No measured shift was compared for W.", "limits": "There is no silicon channel, gate metal or fixed charge, and the layer was put at the interface by hand. The potentials have no explicit long-range electrostatics. PET-MAD's energies favour large dipoles more than r²SCAN's do, so it probably exaggerates differences between layers. The slab's free faces can set its gap. The melt's height is fixed by an assumed volume for each oxide, which the added thickness mostly repeats.", "note": "This is one small glass. Its step scatters from glass to glass by 0.6 to 1.2 V, depending on the layer, so only the mean of many is a prediction. A state's shares are as the DFT code divides it among the atoms, and another division would give other shares.", "zero_of_the_shifts": "The blank only adds HfO₂ to HfO₂, which should shift nothing, yet its vacuum step lies 0.26 ± 0.05 V from that of the stack with no layer, for an unknown cause. So the zero of these shifts is unsure by about that much, and those from the blank were mostly more negative than the measured ones.", "threshold_shift_of_all_cells_V": {"mean": -0.614, "standard_error": 0.08, "cells": 126, "mean_from_the_stack_with_no_layer": -0.355}, "r2SCAN": {"vacuum_step_hafnia_less_silica_eV": 0.153, "slab_gap_eV": 2.335, "highest_filled_state_shares": {"O": 0.95, "Si": 0.0, "Hf": 0.05, "W": 0.0, "Na": 0.0}, "lowest_empty_state_shares": {"O": 0.37, "Si": 0.03, "Hf": 0.01, "W": 0.59, "Na": 0.0}, "threshold_shift_V": -1.151, "largest_force_left_eV_per_angstrom": 0.097, "dopants": {"Na": {"effective_coordination_number": 3.08, "oxygen_bond_angstrom": 2.341, "share_of_its_oxygens_on_Si": 0.29, "share_of_its_oxygens_on_Hf": 0.29}, "W": {"effective_coordination_number": 4.34, "oxygen_bond_angstrom": 1.823, "share_of_its_oxygens_on_Si": 0.15, "share_of_its_oxygens_on_Hf": 0.58}}, "Si_O_Si_bridges": 46, "oxygens_on_one_Si": 4, "O_O_bonds": 0}, "structure_from_the_learned_potentials": {"cell_angstrom": [10.5, 10.5, 30.0], "elements": "O O Si Si Si Si O Si O O O Si O O O O O O O O Si Si Si Si O O O O O O O Si O O O O O O Si O Si O O O Si Si Si Si O O Si Si Si O O O Si O O O O O O Si Si Si O O O O O O Hf O O O Hf O Hf O O Hf Hf O Hf O O O O Hf O Hf Hf O O O O O O O O O O O O O O O O Hf O O Hf Hf O Hf O O O O Hf Hf Hf O Hf Hf Hf Hf O O O O O O Hf O O O O Hf Hf O O Hf O W O O W O O O O O O O W Na W O O W Na O O O W O O O O", "tags": "010000111110011101010010010000100010011011011011111011111011000100110000112111222221222122211122112221212111111212222112121212211211222112112121111111111111111111111111111", "positions_angstrom": [[1.488, 1.186, 6.854], [3.707, 1.536, 9.729], [5.208, 3.607, 6.198], [2.001, 6.512, 8.419], [0.108, 1.765, 7.548], [2.524, 10.424, 6.628], [0.362, 3.786, 10.946], [8.32, 0.958, 11.706], [3.532, 3.373, 11.599], [6.754, 9.588, 18.859], [7.184, 2.104, 11.893], [10.142, 4.735, 7.848], [2.964, 9.984, 8.147], [10.088, 8.817, 9.891], [4.527, 9.608, 10.213], [0.72, 8.037, 12.186], [0.076, 7.246, 5.054], [7.176, 7.439, 13.0], [6.92, 10.474, 6.066], [5.822, 9.528, 12.477], [5.449, 0.636, 6.4], [6.545, 5.991, 6.339], [4.381, 4.743, 11.512], [3.738, 6.014, 6.063], [5.057, 3.62, 7.814], [6.63, 3.745, 9.808], [7.717, 6.801, 5.583], [5.443, 2.107, 5.721], [2.614, 6.814, 5.23], [1.752, 9.341, 5.696], [1.85, 7.241, 9.875], [5.653, 4.68, 8.877], [9.348, 0.839, 7.039], [1.266, 7.563, 7.422], [7.614, 8.458, 10.71], [9.539, 5.99, 7.027], [3.376, 6.123, 7.648], [3.419, 8.588, 12.439], [9.618, 4.786, 10.623], [9.103, 8.836, 6.169], [4.384, 9.722, 11.829], [0.214, 1.749, 9.198], [10.342, 3.314, 7.068], [9.792, 1.604, 11.872], [7.015, 3.655, 11.375], [9.23, 7.217, 5.983], [3.259, 1.842, 11.247], [7.258, 8.862, 12.234], [4.577, 5.236, 9.963], [9.161, 4.452, 9.101], [0.357, 2.183, 10.761], [4.172, 0.146, 9.025], [3.505, 7.179, 13.256], [8.408, 4.419, 11.621], [10.004, 6.326, 10.702], [4.8, 7.212, 14.221], [0.447, 7.629, 10.65], [7.96, 9.428, 8.263], [1.683, 1.548, 11.419], [8.322, 0.406, 10.197], [6.523, 4.466, 5.772], [3.907, 4.44, 5.635], [3.986, 0.092, 5.88], [8.55, 9.363, 9.738], [1.427, 7.761, 5.806], [8.323, 10.082, 6.837], [5.827, 4.403, 12.19], [3.63, 5.933, 12.253], [5.176, 6.732, 5.872], [1.083, 5.178, 8.459], [6.45, 5.825, 7.99], [5.37, 0.556, 8.02], [8.595, 3.011, 18.97], [4.212, 0.592, 19.197], [7.547, 4.286, 23.124], [9.678, 1.788, 17.658], [7.497, 10.03, 20.693], [3.839, 3.348, 19.159], [7.548, 8.067, 24.502], [0.552, 6.82, 22.921], [4.048, 4.291, 23.133], [5.798, 5.402, 23.407], [4.046, 8.07, 24.508], [9.415, 5.776, 21.34], [5.798, 0.158, 23.415], [0.548, 4.29, 23.133], [9.297, 1.521, 24.895], [5.706, 3.01, 20.779], [2.297, 1.526, 24.902], [4.047, 2.822, 24.526], [5.798, 1.523, 24.893], [0.599, 1.572, 20.871], [7.602, 6.621, 20.713], [1.952, 3.97, 17.556], [2.298, 9.218, 24.939], [2.298, 3.97, 24.946], [6.099, 6.57, 19.059], [9.261, 4.45, 17.309], [9.294, 3.966, 24.944], [0.55, 9.544, 23.123], [4.04, 1.572, 22.94], [5.762, 0.328, 21.351], [2.296, 6.775, 24.886], [4.402, 2.026, 16.875], [7.546, 1.568, 22.938], [0.572, 6.088, 18.966], [10.456, 3.244, 19.918], [5.666, 5.633, 21.299], [7.731, 4.697, 19.738], [5.668, 4.45, 19.406], [6.685, 0.224, 16.55], [4.036, 6.82, 22.922], [7.526, 9.037, 17.123], [0.55, 8.068, 24.507], [5.8, 9.214, 24.934], [2.298, 0.164, 23.42], [7.548, 9.541, 23.116], [2.257, 8.16, 20.635], [8.96, 8.171, 20.536], [4.046, 9.545, 23.123], [2.595, 9.782, 19.427], [0.547, 2.821, 24.527], [4.175, 1.856, 20.844], [9.299, 6.771, 24.875], [2.044, 4.287, 19.684], [9.298, 5.402, 23.407], [2.297, 5.408, 23.411], [4.445, 7.261, 20.83], [3.741, 5.871, 19.358], [5.801, 3.968, 24.945], [9.625, 6.284, 13.603], [2.289, 2.836, 21.041], [5.796, 6.774, 24.873], [0.549, 1.573, 22.94], [7.548, 2.819, 24.523], [1.916, 5.591, 21.23], [9.426, 0.362, 21.261], [9.296, 9.211, 24.933], [5.845, 7.581, 16.571], [0.422, 7.079, 20.888], [9.299, 0.158, 23.416], [6.179, 8.21, 21.077], [7.546, 6.814, 22.919], [5.979, 1.096, 18.161], [8.662, 7.134, 17.822], [4.495, 6.927, 17.791], [0.25, 6.624, 15.963], [3.913, 0.725, 12.228], [3.607, 3.631, 16.826], [2.193, 6.995, 14.15], [9.376, 9.707, 17.176], [7.897, 8.079, 15.33], [7.646, 1.3, 19.516], [1.01, 0.754, 15.872], [4.152, 8.393, 18.877], [4.89, 4.954, 17.267], [6.588, 7.016, 14.74], [7.556, 3.407, 15.868], [0.355, 7.418, 13.998], [10.287, 8.975, 14.495], [8.224, 10.134, 12.667], [9.998, 6.06, 17.467], [0.758, 0.373, 13.628], [1.219, 0.918, 19.025], [3.356, 3.887, 15.149], [2.299, 0.3, 21.245], [0.29, 0.33, 17.387], [1.391, 9.317, 17.906], [6.679, 3.041, 17.998], [3.098, 6.891, 16.811], [6.988, 5.372, 15.001]]}, "structure_after_r2SCAN": {"cell_angstrom": [10.5, 10.5, 30.0], "elements": "O O Si Si Si Si O Si O O O Si O O O O O O O O Si Si Si Si O O O O O O O Si O O O O O O Si O Si O O O Si Si Si Si O O Si Si Si O O O Si O O O O O O Si Si Si O O O O O O Hf O O O Hf O Hf O O Hf Hf O Hf O O O O Hf O Hf Hf O O O O O O O O O O O O O O O O Hf O O Hf Hf O Hf O O O O Hf Hf Hf O Hf Hf Hf Hf O O O O O O Hf O O O O Hf Hf O O Hf O W O O W O O O O O O O W Na W O O W Na O O O W O O O O", "tags": "010000111110011101010010010000100010011011011011111011111011000100110000112111222221222122211122112221212111111212222112121212211211222112112121111111111111111111111111111", "positions_angstrom": [[1.488, 1.186, 6.854], [3.734, 1.558, 9.714], [5.208, 3.607, 6.198], [2.001, 6.512, 8.419], [0.108, 1.765, 7.548], [2.524, 10.424, 6.628], [0.453, 3.87, 10.896], [8.423, 1.004, 11.667], [3.615, 3.42, 11.619], [7.043, 10.442, 18.93], [7.257, 2.119, 11.819], [10.142, 4.735, 7.848], [2.964, 9.984, 8.147], [10.148, 8.81, 9.813], [4.535, 9.624, 10.212], [0.864, 8.205, 12.135], [0.076, 7.246, 5.054], [7.237, 7.662, 13.17], [6.92, 10.474, 6.066], [5.981, 9.756, 12.379], [5.449, 0.636, 6.4], [6.545, 5.991, 6.339], [4.483, 4.789, 11.568], [3.738, 6.014, 6.063], [5.057, 3.62, 7.814], [6.675, 3.772, 9.783], [7.717, 6.801, 5.583], [5.443, 2.107, 5.721], [2.614, 6.814, 5.23], [1.752, 9.341, 5.696], [1.897, 7.245, 9.864], [5.653, 4.68, 8.877], [9.348, 0.839, 7.039], [1.266, 7.563, 7.422], [7.715, 8.484, 10.751], [9.539, 5.99, 7.027], [3.376, 6.123, 7.648], [3.652, 8.61, 12.51], [9.684, 4.853, 10.632], [9.103, 8.836, 6.169], [4.492, 9.787, 11.834], [0.254, 1.787, 9.185], [10.342, 3.314, 7.068], [9.848, 1.736, 11.836], [7.094, 3.674, 11.345], [9.23, 7.217, 5.983], [3.324, 1.896, 11.239], [7.376, 8.971, 12.264], [4.616, 5.251, 9.994], [9.18, 4.517, 9.121], [0.425, 2.265, 10.733], [4.172, 0.146, 9.025], [3.703, 7.24, 13.395], [8.482, 4.446, 11.621], [10.076, 6.384, 10.78], [4.943, 7.342, 14.429], [0.519, 7.689, 10.66], [7.96, 9.428, 8.263], [1.742, 1.644, 11.404], [8.446, 0.425, 10.164], [6.523, 4.466, 5.772], [3.907, 4.44, 5.635], [3.986, 0.092, 5.88], [8.611, 9.369, 9.727], [1.427, 7.761, 5.806], [8.323, 10.082, 6.837], [5.934, 4.408, 12.192], [3.842, 5.988, 12.385], [5.176, 6.732, 5.872], [1.083, 5.178, 8.459], [6.45, 5.825, 7.99], [5.37, 0.556, 8.02], [8.82, 3.863, 19.15], [4.445, 1.444, 19.337], [7.784, 5.19, 23.266], [9.841, 2.586, 17.811], [7.734, 10.898, 20.816], [4.058, 4.221, 19.291], [7.785, 8.97, 24.645], [0.79, 7.724, 23.064], [4.285, 5.195, 23.276], [6.035, 6.306, 23.549], [4.283, 8.973, 24.651], [9.641, 6.66, 21.479], [6.035, 1.062, 23.558], [0.785, 5.194, 23.275], [9.534, 2.424, 25.038], [5.923, 3.898, 20.921], [2.534, 2.429, 25.045], [4.284, 3.725, 24.669], [6.035, 2.426, 25.035], [0.835, 2.427, 21.016], [7.836, 7.493, 20.855], [2.143, 4.807, 17.722], [2.535, 10.122, 25.082], [2.535, 4.874, 25.088], [6.279, 7.432, 19.194], [9.484, 5.236, 17.506], [9.531, 4.87, 25.087], [0.788, 10.448, 23.265], [4.277, 2.476, 23.082], [5.997, 1.209, 21.482], [2.533, 7.679, 25.029], [4.625, 2.847, 17.05], [7.783, 2.472, 23.08], [0.765, 6.966, 19.077], [10.672, 4.093, 20.067], [5.894, 6.521, 21.432], [7.962, 5.572, 19.874], [5.913, 5.301, 19.524], [6.923, 1.105, 16.644], [4.273, 7.724, 23.065], [7.715, 9.876, 17.153], [0.787, 8.972, 24.65], [6.037, 10.118, 25.077], [2.535, 1.068, 23.563], [7.785, 10.444, 23.259], [2.443, 9.057, 20.739], [9.178, 9.039, 20.62], [4.283, 10.449, 23.266], [2.803, 10.667, 19.547], [0.785, 3.725, 24.67], [4.41, 2.718, 20.989], [9.536, 7.674, 25.017], [2.253, 5.146, 19.836], [9.535, 6.305, 23.549], [2.534, 6.312, 23.554], [4.702, 8.145, 20.977], [3.902, 6.755, 19.494], [6.038, 4.871, 25.088], [9.705, 6.795, 13.778], [2.515, 3.708, 21.181], [6.033, 7.677, 25.016], [0.786, 2.476, 23.083], [7.785, 3.723, 24.666], [2.124, 6.47, 21.359], [9.654, 1.242, 21.398], [9.534, 10.115, 25.075], [5.986, 8.388, 16.694], [0.654, 7.95, 21.026], [9.536, 1.062, 23.558], [6.414, 9.099, 21.198], [7.783, 7.718, 23.062], [6.211, 1.937, 18.288], [8.862, 7.969, 17.831], [4.626, 7.766, 17.962], [0.469, 7.282, 16.044], [3.944, 0.77, 12.218], [3.803, 4.443, 17.006], [2.302, 7.12, 14.155], [9.591, 10.522, 17.135], [7.904, 8.946, 15.276], [7.847, 2.158, 19.67], [1.187, 1.645, 15.974], [4.359, 9.269, 19.003], [5.046, 5.806, 17.408], [6.727, 7.609, 15.009], [7.945, 3.994, 16.059], [0.553, 7.823, 14.027], [10.675, 9.472, 14.406], [8.39, 10.21, 12.646], [10.196, 6.858, 17.586], [0.966, 0.985, 13.82], [1.376, 1.738, 19.16], [3.557, 4.681, 15.325], [2.544, 1.185, 21.372], [0.478, 1.155, 17.478], [1.629, 10.201, 17.972], [6.905, 3.892, 18.147], [3.275, 7.819, 16.917], [7.388, 6.118, 15.526]]}, "run_times": ["melt and quench of 2 cells with the learned potential PET-MAD, 64 runs (171 atoms): 2,325 to 6,696 s each on 4 vCPUs (AMD EPYC, Intel Xeon).", "r²SCAN relaxation, 127 runs (171 atoms): 141 to 1,203 s each on 16 vCPUs (AMD EPYC, Intel Xeon).", "HSE06 single point, 4 runs (171 atoms): 728 to 1,085 s each on 16 vCPUs (AMD EPYC, Intel Xeon)."]}